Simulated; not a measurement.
{"formula": "La2TaNbN5", "space_group": "Cmc2_1", "property": "electric field gradients and quadrupole couplings", "method": {"name": "r²SCAN", "program": "dft", "known_error": "In our tests on 74 crystals, 83 quadrupole couplings of various elements lay typically 10% from the measured ones, and within 25% four times in five, though small ones can be far off."}, "notes": ["The gradients are for atoms at rest. Vzz is the tensor's principal value of largest size. A coupling is the size of eQVzz/h, for the isotope's tabulated quadrupole moment Q (Stone, IAEA, INDC(NDS)-0833, 2021). A site's number counts its element's sites in the structure's order.", "Spin–orbit coupling is left out, which can move the gradients at and beside Ta. In our tests it moved some heavy elements' by next to nothing, and Bi's in Bi₂Se₃ by over half."], "caution": "Some of these results are doubtful; see the notes after them.", "values": {"sites": {"La1": {"Vzz_1e21_V_per_m2": -22.7, "asymmetry": 0.34, "isotope": "139La", "quadrupole_coupling_size_MHz": 113, "highest_NQR_line_MHz": 24.0}, "La2": {"Vzz_1e21_V_per_m2": -10.3, "asymmetry": 0.24, "isotope": "139La", "quadrupole_coupling_size_MHz": 51.3, "highest_NQR_line_MHz": 10.9}, "Ta": {"Vzz_1e21_V_per_m2": 14.6, "asymmetry": 0.9, "isotope": "181Ta", "quadrupole_coupling_size_MHz": 1122, "highest_NQR_line_MHz": 220}, "Nb": {"Vzz_1e21_V_per_m2": 6.76, "asymmetry": 0.35, "Vzz_axis": "at 88° to its shortest bond (to N)", "isotope": "93Nb", "quadrupole_coupling_size_MHz": 52.3, "highest_NQR_line_MHz": 8.64}, "N1": {"Vzz_1e21_V_per_m2": -2.44, "asymmetry": 0.83, "isotope": "14N", "quadrupole_coupling_size_MHz": 1.2, "highest_NQR_line_MHz": 1.15}, "N2": {"Vzz_1e21_V_per_m2": 2.19, "asymmetry": 0.49, "isotope": "14N", "quadrupole_coupling_size_MHz": 1.08, "highest_NQR_line_MHz": 0.946}, "N3": {"Vzz_1e21_V_per_m2": 1.97, "asymmetry": 0.14, "isotope": "14N", "quadrupole_coupling_size_MHz": 0.974, "highest_NQR_line_MHz": 0.764}, "N4": {"Vzz_1e21_V_per_m2": -2.7, "asymmetry": 0.85, "isotope": "14N", "quadrupole_coupling_size_MHz": 1.34, "highest_NQR_line_MHz": 1.29}, "N5": {"Vzz_1e21_V_per_m2": -1.27, "asymmetry": 0.46, "isotope": "14N", "quadrupole_coupling_size_MHz": 0.627, "highest_NQR_line_MHz": 0.542}}}, "structure": {"cell": {"a": 3.408, "b": 13.585, "c": 10.909}, "sites": [["La", "4a", 0, 0.1066, 0], ["La", "4a", 0, 0.147, 0.3987], ["Ta", "4a", 0, 0.2244, 0.6744], ["Nb", "4a", 0, 0.4662, 0.2298], ["N", "4a", 0, 0.0549, 0.6414], ["N", "4a", 0, 0.2784, 0.0485], ["N", "4a", 0, 0.316, 0.2969], ["N", "4a", 0, 0.3677, 0.6862], ["N", "4a", 0, 0.4921, 0.8974]], "relaxed_in": "r²SCAN", "starting_structure": "a calculated one from the Alexandria database"}, "ground_state": {"method": "r²SCAN", "program": "dft", "energy_above_hull_meV_per_atom": 78, "magnetic_order": "none"}, "notes_on_the_results": {"notes": ["By Löwdin's projections, Nb's d orbitals hold 3.54 electrons, and dxy + dx²−y² − (dxz + dyz)/2 − dz² is +0.13, with z along the axis of Vzz. These counts move charge from anions to cations, so they compare only between sites with like neighbours, and to about 0.03 electron. A positive imbalance makes Vzz more positive, but uneven p orbitals, which aren't counted, often outweigh it.", "At La1, La2, Ta, N1, N2, N3, N4 and N5, a coarser mesh of k-points may change the gradient by up to a quarter, or by 0.04 × 10²¹ V/m² where it is small.", "Where the asymmetry is near 1, Vzz's sign and axis say little."]}, "run_times": {"this_property": ["r²SCAN single point with electric field gradients, 2 runs (18 atoms): 36 s (432 k-points) and 62 s (800 k-points) on 16 vCPUs (Intel Xeon).", "r²SCAN single point (18 atoms, 432 k-points): 26 s on 16 vCPUs (AMD EPYC).", "Together these used 33 vCPU-minutes."]}}